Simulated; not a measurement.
{"material": "amorphous SiO₂/largely crystalline HfO₂ with an oxide layer of 75% Te and 25% Ga", "family": "dipole layers between amorphous silica and largely crystalline hafnia", "design": {"dopant": "Ga", "codopant": "Te", "share": 75}, "added_cations_1e14_per_cm2": {"Ga": 1.81, "Te": 5.44}, "method": "Learned potentials made this structure. NEP89 quenched the two films, and PET-MAD relaxed them, and then, with every mass set to 25 u, melted the middle of the stack at 5000 K, held it at 3200 K for 4.5 ps, cooled it to 1400 K in 9 ps and then to 100 K, and relaxed it. r²SCAN at 500 eV (PAW, Γ point, dipole correction) then relaxed it for up to 12 steps, towards 0.12 eV/Å. Atoms tagged 0 stayed where the potentials put them, and those tagged 2 moved as one body. The undoped stacks' and crystalline oxides' values were calculated beforehand in the DFT code, with the same PAW files. A threshold shift is the vacuum step of a blank, which is the same stack with a layer of HfO₂, less this stack's.", "check_against_measurements": "This method missed its check: for six elements, differences between mean shifts were 0.32 V off, where 0.25 was allowed and predicting no change gives 0.44. That supports a large change's direction, and not its size. The other quantities are unchecked. No measured shift was compared for Ga. No measured shift was compared for Te.", "limits": "There is no silicon channel, gate metal or fixed charge, and the layer was put at the interface by hand. The potentials have no explicit long-range electrostatics. PET-MAD's energies favour large dipoles more than r²SCAN's do, so it probably exaggerates differences between layers. The slab's free faces can set its gap. The melt's height is fixed by an assumed volume for each oxide, which the added thickness mostly repeats.", "note": "This is one small glass. Its step scatters from glass to glass by 0.6 to 1.2 V, depending on the layer, so only the mean of many is a prediction. A state's shares are as the DFT code divides it among the atoms, and another division would give other shares.", "zero_of_the_shifts": "The blank only adds HfO₂ to HfO₂, which should shift nothing, yet its vacuum step lies 0.26 ± 0.05 V from that of the stack with no layer, for an unknown cause. So the zero of these shifts is unsure by about that much, and those from the blank were mostly more negative than the measured ones.", "threshold_shift_of_all_cells_V": {"mean": -0.64, "standard_error": 0.068, "cells": 127, "mean_from_the_stack_with_no_layer": -0.374}, "r2SCAN": {"vacuum_step_hafnia_less_silica_eV": -0.765, "slab_gap_eV": 3.415, "highest_filled_state_shares": {"Si": 0.0, "O": 0.91, "Hf": 0.04, "Te": 0.04, "Ga": 0.01}, "lowest_empty_state_shares": {"Si": 0.01, "O": 0.42, "Hf": 0.01, "Te": 0.55, "Ga": 0.0}, "threshold_shift_V": -1.067, "largest_force_left_eV_per_angstrom": 0.109, "dopants": {"Ga": {"effective_coordination_number": 3.8, "oxygen_bond_angstrom": 1.823, "share_of_its_oxygens_on_Si": 0.5, "share_of_its_oxygens_on_Hf": 0.12}, "Te": {"effective_coordination_number": 3.11, "oxygen_bond_angstrom": 1.895, "share_of_its_oxygens_on_Si": 0.31, "share_of_its_oxygens_on_Hf": 0.25}}, "Si_O_Si_bridges": 42, "oxygens_on_one_Si": 12, "O_O_bonds": 0}, "structure_from_the_learned_potentials": {"cell_angstrom": [10.5, 10.5, 30.0], "elements": "Si O O O O Si O Si O O O O O O O O Si O O O O Si Si O Si Si Si Si O O O O O O O O O Si O O O Si Si O O O Si O Si Si Si Si O O Si O O O O O O O Si Si O O Si Si O Si O O Hf O O O Hf O O Hf O Hf Hf Hf O O O Hf Hf Hf O O O O O O O O O O O Hf O Hf Hf O O O Hf Hf O Hf O Hf O O O O O Hf Hf O O O O O Hf O O O O Hf Hf O Hf O O O O O O O Hf Hf O Te O Te O Te O Ga O O O O Te O Te O O Te O O Ga O O", "tags": "11111001100110100000000001110111011111111100100110011011011010110000000121211111112121121212121212212222112111111121222221222111221221112222122211111111111111111111111", "positions_angstrom": [[2.706, 0.612, 10.982], [5.913, 4.199, 11.46], [7.356, 9.005, 12.346], [2.537, 0.237, 12.542], [4.126, 0.148, 10.423], [8.188, 0.898, 6.87], [1.486, 5.811, 5.221], [2.512, 1.346, 13.77], [6.088, 7.51, 14.032], [5.612, 6.841, 7.217], [10.018, 4.666, 8.48], [7.928, 2.704, 10.506], [1.885, 0.737, 15.08], [2.063, 1.444, 7.841], [8.912, 9.084, 10.336], [3.98, 1.221, 5.892], [5.26, 0.381, 6.463], [0.76, 6.857, 7.536], [5.217, 0.581, 8.063], [10.128, 4.132, 5.974], [8.543, 2.496, 7.196], [6.962, 6.324, 8.016], [1.515, 7.2, 6.13], [6.756, 0.891, 6.058], [4.861, 9.972, 9.171], [2.633, 5.788, 10.938], [9.401, 2.021, 10.666], [8.738, 9.688, 11.832], [9.312, 0.175, 5.895], [4.05, 5.533, 10.234], [6.067, 5.983, 17.659], [2.787, 7.092, 11.9], [3.102, 7.544, 6.344], [1.594, 10.398, 10.047], [6.211, 1.801, 12.473], [3.975, 2.023, 13.895], [6.285, 9.431, 9.763], [1.472, 3.133, 11.823], [1.493, 2.541, 13.326], [10.198, 1.531, 9.329], [6.513, 5.501, 9.314], [5.538, 1.552, 13.955], [1.259, 4.335, 5.934], [4.125, 8.691, 8.478], [1.51, 5.894, 9.791], [7.865, 5.227, 7.15], [2.407, 1.551, 6.21], [7.505, 5.041, 15.244], [5.319, 7.429, 17.79], [0.943, 5.465, 8.357], [9.067, 4.085, 7.229], [7.762, 9.153, 9.16], [5.91, 6.916, 11.448], [0.387, 9.993, 7.76], [6.848, 7.47, 12.644], [6.917, 3.274, 17.497], [1.448, 0.438, 5.514], [9.041, 0.777, 11.674], [5.605, 0.035, 14.405], [7.754, 7.709, 8.448], [10.428, 3.091, 11.343], [8.077, 10.421, 8.215], [7.003, 3.068, 11.828], [5.613, 5.552, 10.638], [0.643, 8.482, 5.577], [5.111, 9.277, 6.138], [0.287, 9.986, 6.137], [4.492, 8.036, 7.022], [2.027, 2.975, 5.477], [0.948, 0.635, 8.761], [1.867, 4.512, 7.437], [2.116, 4.591, 11.884], [8.457, 9.71, 23.241], [0.767, 2.734, 20.886], [4.576, 9.703, 24.727], [2.274, 2.945, 17.28], [10.184, 0.988, 20.646], [8.83, 0.898, 19.075], [2.845, 8.52, 14.472], [7.762, 6.338, 19.184], [6.335, 0.843, 19.113], [4.946, 7.912, 20.678], [0.622, 0.949, 24.338], [2.205, 9.875, 19.285], [7.342, 0.961, 22.958], [8.771, 6.273, 21.048], [1.448, 6.123, 14.345], [5.874, 0.956, 24.351], [2.257, 6.1, 19.337], [3.214, 6.194, 23.247], [3.547, 9.543, 20.915], [1.767, 9.696, 24.765], [6.072, 6.099, 20.505], [4.576, 6.198, 24.728], [0.982, 4.48, 19.104], [1.769, 6.194, 24.766], [6.066, 9.637, 20.953], [7.022, 6.21, 24.779], [1.771, 2.695, 24.765], [1.313, 7.922, 19.206], [4.626, 4.454, 22.763], [0.624, 7.947, 24.342], [4.622, 0.951, 22.766], [0.623, 4.447, 24.341], [2.218, 2.729, 19.361], [1.032, 1.016, 19.059], [4.579, 2.706, 24.72], [2.42, 5.882, 17.199], [7.594, 2.542, 19.29], [10.308, 7.944, 20.678], [8.722, 2.609, 21.084], [4.91, 0.972, 20.6], [3.512, 6.275, 21.107], [10.106, 4.46, 20.639], [9.869, 0.961, 22.754], [3.523, 2.705, 21.144], [9.874, 7.955, 22.758], [4.626, 7.946, 22.769], [9.826, 9.71, 24.712], [5.873, 4.456, 24.353], [8.46, 6.21, 23.247], [0.798, 6.154, 20.901], [7.344, 7.958, 22.961], [7.022, 2.708, 24.773], [7.019, 9.708, 24.77], [8.742, 9.807, 21.17], [4.818, 4.487, 20.72], [0.154, 4.688, 16.201], [2.096, 0.946, 22.95], [9.828, 6.205, 24.72], [0.204, 9.149, 15.716], [8.458, 2.711, 23.242], [3.212, 9.697, 23.248], [0.763, 9.75, 20.874], [7.572, 9.764, 19.569], [2.62, 9.502, 17.443], [9.871, 4.458, 22.757], [2.1, 7.945, 22.957], [7.344, 4.463, 22.963], [2.096, 4.446, 22.952], [3.544, 1.05, 19.21], [9.83, 2.706, 24.714], [5.875, 7.954, 24.356], [3.212, 2.698, 23.243], [8.518, 4.414, 19.308], [8.877, 5.129, 13.871], [6.022, 2.88, 20.519], [1.607, 7.66, 13.351], [7.941, 9.33, 15.605], [10.304, 6.639, 16.48], [5.2, 8.377, 16.537], [6.122, 8.963, 15.106], [8.777, 6.238, 17.438], [9.717, 9.36, 13.135], [8.882, 8.124, 19.234], [2.425, 2.215, 10.862], [9.412, 10.206, 14.879], [3.594, 4.416, 19.204], [6.07, 4.144, 16.12], [6.376, 8.138, 18.904], [4.036, 7.421, 18.834], [2.1, 4.38, 16.101], [9.327, 6.858, 14.867], [8.01, 3.614, 12.952], [2.115, 9.596, 15.797], [6.279, 2.546, 15.016], [8.104, 6.377, 12.639]]}, "structure_after_r2SCAN": {"cell_angstrom": [10.5, 10.5, 30.0], "elements": "Si O O O O Si O Si O O O O O O O O Si O O O O Si Si O Si Si Si Si O O O O O O O O O Si O O O Si Si O O O Si O Si Si Si Si O O Si O O O O O O O Si Si O O Si Si O Si O O Hf O O O Hf O O Hf O Hf Hf Hf O O O Hf Hf Hf O O O O O O O O O O O Hf O Hf Hf O O O Hf Hf O Hf O Hf O O O O O Hf Hf O O O O O Hf O O O O Hf Hf O Hf O O O O O O O Hf Hf O Te O Te O Te O Ga O O O O Te O Te O O Te O O Ga O O", "tags": "11111001100110100000000001110111011111111100100110011011011010110000000121211111112121121212121212212222112111111121222221222111221221112222122211111111111111111111111", "positions_angstrom": [[2.724, 0.596, 11.006], [5.926, 4.048, 11.414], [7.438, 8.889, 12.365], [2.582, 0.205, 12.566], [4.137, 0.138, 10.426], [8.188, 0.898, 6.87], [1.486, 5.811, 5.221], [2.665, 1.273, 13.83], [6.271, 7.406, 14.166], [5.612, 6.841, 7.217], [10.018, 4.666, 8.48], [8.012, 2.642, 10.609], [2.043, 0.658, 15.144], [2.063, 1.444, 7.841], [8.928, 9.06, 10.321], [3.98, 1.221, 5.892], [5.26, 0.381, 6.463], [0.76, 6.857, 7.536], [5.217, 0.581, 8.063], [10.128, 4.132, 5.974], [8.543, 2.496, 7.196], [6.962, 6.324, 8.016], [1.515, 7.2, 6.13], [6.756, 0.891, 6.058], [4.861, 9.972, 9.171], [2.662, 5.772, 10.957], [9.469, 1.944, 10.756], [8.812, 9.584, 11.855], [9.312, 0.175, 5.895], [4.092, 5.483, 10.289], [6.528, 5.866, 17.902], [2.845, 7.076, 11.911], [3.102, 7.544, 6.344], [1.61, 10.41, 10.049], [6.372, 1.717, 12.611], [4.157, 1.864, 13.988], [6.285, 9.422, 9.762], [1.556, 3.094, 11.917], [1.702, 2.528, 13.422], [10.217, 1.53, 9.363], [6.526, 5.513, 9.328], [5.726, 1.426, 14.098], [1.259, 4.335, 5.934], [4.125, 8.691, 8.478], [1.565, 5.876, 9.774], [7.865, 5.227, 7.15], [2.407, 1.551, 6.21], [7.892, 4.807, 15.433], [5.794, 7.32, 18.013], [0.943, 5.465, 8.357], [9.067, 4.085, 7.229], [7.766, 9.151, 9.166], [6.027, 6.737, 11.596], [0.387, 9.993, 7.76], [6.979, 7.355, 12.753], [7.407, 3.066, 17.637], [1.448, 0.438, 5.514], [9.122, 0.677, 11.733], [5.833, -0.089, 14.54], [7.754, 7.709, 8.448], [10.497, 2.967, 11.495], [8.077, 10.421, 8.215], [7.06, 3.01, 11.906], [5.66, 5.46, 10.682], [0.643, 8.482, 5.577], [5.111, 9.277, 6.138], [0.287, 9.986, 6.137], [4.492, 8.036, 7.022], [2.027, 2.975, 5.477], [0.948, 0.635, 8.761], [1.867, 4.512, 7.437], [2.091, 4.594, 11.899], [9.003, 9.59, 23.463], [1.289, 2.617, 21.111], [5.122, 9.583, 24.95], [2.723, 2.841, 17.477], [10.702, 0.868, 20.86], [9.328, 0.771, 19.299], [3.121, 8.489, 14.53], [8.245, 6.209, 19.398], [6.833, 0.712, 19.352], [5.448, 7.81, 20.902], [1.169, 0.828, 24.56], [2.692, 9.759, 19.435], [7.888, 0.841, 23.18], [9.289, 6.144, 21.259], [1.872, 6.028, 14.491], [6.42, 0.836, 24.574], [2.744, 5.985, 19.565], [3.76, 6.074, 23.469], [4.073, 9.438, 21.098], [2.314, 9.576, 24.988], [6.576, 5.985, 20.718], [5.123, 6.078, 24.951], [1.467, 4.359, 19.329], [2.315, 6.073, 24.988], [6.6, 9.506, 21.196], [7.568, 6.09, 25.002], [2.318, 2.575, 24.987], [1.801, 7.799, 19.408], [5.173, 4.333, 22.986], [1.171, 7.826, 24.565], [5.169, 0.831, 22.988], [1.17, 4.326, 24.564], [2.713, 2.614, 19.58], [1.527, 0.913, 19.263], [5.126, 2.585, 24.943], [2.828, 5.772, 17.415], [8.093, 2.416, 19.496], [10.818, 7.83, 20.89], [9.238, 2.491, 21.29], [5.397, 0.843, 20.804], [4.029, 6.153, 21.327], [10.601, 4.34, 20.858], [10.416, 0.84, 22.976], [4.046, 2.577, 21.349], [10.42, 7.835, 22.981], [5.173, 7.826, 22.991], [10.373, 9.59, 24.934], [6.419, 4.336, 24.576], [9.006, 6.089, 23.469], [1.31, 6.037, 21.126], [7.891, 7.838, 23.183], [7.569, 2.587, 24.996], [7.565, 9.587, 24.993], [9.288, 9.672, 21.386], [5.318, 4.375, 20.935], [0.604, 4.54, 16.372], [2.642, 0.826, 23.172], [10.374, 6.084, 24.942], [0.487, 9.004, 15.662], [9.004, 2.59, 23.465], [3.759, 9.577, 23.471], [1.3, 9.637, 21.054], [8.08, 9.638, 19.806], [2.917, 9.456, 17.531], [10.417, 4.338, 22.98], [2.646, 7.825, 23.179], [7.89, 4.343, 23.185], [2.642, 4.326, 23.174], [4.044, 0.924, 19.393], [10.376, 2.586, 24.936], [6.422, 7.833, 24.578], [3.758, 2.578, 23.466], [8.997, 4.29, 19.514], [9.076, 5.028, 13.924], [6.527, 2.781, 20.7], [1.834, 7.566, 13.511], [8.246, 9.201, 15.61], [10.68, 6.456, 16.582], [5.626, 8.261, 16.759], [6.397, 8.853, 15.248], [9.217, 6.082, 17.612], [9.83, 9.213, 13.111], [9.369, 7.983, 19.448], [2.488, 2.206, 10.914], [9.687, 10.074, 14.864], [4.088, 4.302, 19.416], [6.461, 3.96, 16.35], [6.856, 8.037, 19.109], [4.506, 7.332, 19.054], [2.548, 4.279, 16.324], [9.655, 6.645, 14.998], [7.987, 3.673, 13.029], [2.377, 9.535, 15.888], [6.454, 2.407, 15.188], [8.303, 6.353, 12.787]]}, "run_times": ["melt and quench of 2 cells with the learned potential PET-MAD, 64 runs (167 atoms): 2,304 to 5,700 s each on 4 vCPUs (AMD EPYC, Intel Xeon).", "r²SCAN relaxation, 128 runs (167 atoms): 124 to 1,288 s each on 16 vCPUs (AMD EPYC, Intel Xeon).", "HSE06 single point, 3 runs (167 atoms): 437 to 602 s each on 16 vCPUs (AMD EPYC)."]}